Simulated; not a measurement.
{"formula": "RhPO4", "space_group": "Imma", "property": "elastic stiffness", "method": {"name": "r²SCAN, from the stresses under strains of about 1% with the atoms relaxed, at 0 K", "program": "dft", "known_error": "In our tests of r²SCAN on semiconductors and insulators without moments, the bulk modulus was typically 6% from the measured one (167 crystals), and the shear modulus 4%, mostly too high (57)."}, "notes": ["The constants are the independent ones, in Voigt's notation, with x along a and y in the plane of a and b.", "The first three moduli are a polycrystal's, as Hill's means of Reuss's and Voigt's bounds, and they give the sound speeds and the Debye temperature. The hydrostatic bulk modulus is a single crystal's, in the limit of zero pressure. The minimum conductivity is Cahill's estimate of what vibrations alone would carry in the same solid fully disordered, at high temperature, and isn't the crystal's.", "An elastically stable crystal can still have unstable vibrations.", "The remaining notes are on the crystal's structure and ground state.", "In our tests on compounds of Rh, Ir, Pd, Pt or Au with oxygen or a halogen, the gap in r²SCAN was typically 30 to 50% narrower than HSE06's, which may itself be too wide."], "values": {"bulk_modulus_GPa": 125, "shear_modulus_GPa": 73.0, "young_modulus_GPa": 183, "poisson_ratio": 0.26, "elastically_stable": true, "elastic_constants_GPa": {"C11": 219, "C12": 54.1, "C13": 58.0, "C22": 288, "C23": 43.8, "C33": 316, "C44": 41.6, "C55": 73.0, "C66": 56.4}, "density_g_per_cm3": 4.48, "hydrostatic_bulk_modulus_GPa": 124, "bulk_modulus_bounds_GPa": [124, 126], "shear_modulus_bounds_GPa": [67.4, 78.6], "universal_anisotropy_index": 0.85, "bulk_over_shear_modulus": 1.71, "young_moduli_along_x_y_z_GPa": [201, 272, 297], "linear_compressibilities_along_x_y_z_per_TPa": [3.37, 2.51, 2.2], "longitudinal_sound_speed_km_per_s": 7.04, "transverse_sound_speed_km_per_s": 4.04, "mean_sound_speed_km_per_s": 4.48, "debye_temperature_K": 580, "minimum_lattice_thermal_conductivity_W_per_m_K": 1.6}, "structure": {"cell": {"a": 10.419, "b": 13.165, "c": 6.413}, "sites": [["Rh", "4a", 0, 0, 0], ["Rh", "8g", 0.25, 0.1314, 0.25], ["P", "4e", 0, 0.25, 0.0808], ["P", "8g", 0.25, 0.5758, 0.25], ["O", "8h", 0, 0.1535, 0.9522], ["O", "8i", 0.1223, 0.25, 0.2267], ["O", "16j", 0.1373, 0.0069, 0.2223], ["O", "16j", 0.2243, 0.1386, 0.5604]], "relaxed_in": "r²SCAN", "starting_structure": "a calculated one from the Materials Project"}, "ground_state": {"method": "r²SCAN", "program": "dft", "energy_above_hull_meV_per_atom": 0, "magnetic_order": "none"}, "run_times": {"this_property": ["r²SCAN relaxation in a fixed cell for the elastic constants, 7 runs (36 atoms, 45 k-points): from 13 s (2 steps) to 35 s (6 steps) on 16 vCPUs (AMD EPYC), summing to 3.2 min."]}}